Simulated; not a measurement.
{"formula": "MnCoZn2", "space_group": "I4/mmm", "property": "orbital make-up of the electronic states", "method": {"name": "r²SCAN, with Löwdin's projections of the states", "program": "our DFT code", "known_error": "In our tests on 61 crystals, our DFT code and VASP agreed within 0.05 eV on a centre and 1 point on a share nine times in ten, but another choice of orbitals often changes a share by 10 to 60% of itself, and typically moves a centre by 0.1 eV, or by 0.3 for an early metal's d and 0.7 for a metal's p."}, "notes": ["Our DFT code projects the states on free atoms' orbitals, made orthogonal by Löwdin's method, and our own script averages over energy, so counts and shares are approximate.", "A shell's centre is the mean energy of the middle 80% of its filled states, over all its element's atoms, and its marks are the means around their 10% and 90% points. Its count includes its share of the bonds, so a formally empty shell has one too.", "In our tests against measurement (in arXiv:1505.05245 and arXiv:2007.11150), r²SCAN put the d states of Zn and Cd 1.6 to 3.2 eV too high.", "Energies are from the Fermi level, and states are counted down to −12 eV, or −17 for Zn 3d. A shell may have gaps between its marks, so its centre is a mean and needn't be a level. Weight in a distant band can pull a mark far out, and the centre too.", "Densities of states are of both spins, and are converged to about 5%, except beside narrow peaks and in dips. Those at the Fermi level are averaged over about 0.1 eV, so beside a steep edge they take in its tail.", "The remaining notes are on the crystal's structure and ground state.", "r²SCAN puts the magnetic metals Cr, Fe and Co too low in energy beside many of their compounds, so one that has been made can seem unstable, most of all where that element is among its competing phases.", "r²SCAN can give a metal moments that are too large, or that the real one lacks, and can choose the wrong order."], "caution": "Some of these results are doubtful; see the notes after them.", "values": {"filled_shells": {"Mn 3d": {"electrons_per_atom": 5.8, "centre_eV": -2.56, "lower_mark_eV": -4.4, "upper_mark_eV": -1.0}, "Co 3d": {"electrons_per_atom": 8.0, "centre_eV": -2.04, "lower_mark_eV": -3.9, "upper_mark_eV": -0.9}, "Zn 3d": {"electrons_per_atom": 10.0, "centre_eV": -7.62, "lower_mark_eV": -8.1, "upper_mark_eV": -7.1}}, "states_at_the_fermi_level_per_eV_per_atom": 0.32, "mean_states_per_eV_per_atom_in_ranges_from_the_fermi_level": {"−1.5 to 0 eV": 0.89, "−0.3 to 0 eV": 0.31, "0 to 0.3 eV": 0.33, "0 to 1.5 eV": 0.34}, "shares_at_the_fermi_level_percent": {"Co 3d": 33, "Mn 3d": 21, "Zn 3d": 1, "the rest": 44}, "states_at_the_fermi_level_per_eV_per_atom_of_its_element": {"Mn 3d": 0.27, "Co 3d": 0.42, "Zn 3d": 0.009}}, "structure": {"cell": {"a": 4.198, "c": 11.633}, "sites": [["Mn", "4e", 0, 0, 0.1346], ["Co", "4d", 0, 0.5, 0.25], ["Zn", "4c", 0, 0.5, 0], ["Zn", "4e", 0, 0, 0.364]], "relaxed_in": "r²SCAN", "starting_structure": "a calculated one from the Alexandria database"}, "ground_state": {"method": "r²SCAN", "program": "our DFT code", "energy_above_hull_meV_per_atom": 10, "magnetic_order": "antiferromagnetic"}, "notes_on_the_results": {"notes": ["Within 1.5 eV of the Fermi level the density of states, per eV and atom and averaged over about 0.1 eV, is highest (2.01) at −1.20 eV. It stays above half of that from −1.48 to −0.93 eV. Within 1.5 eV of the Fermi level it is lowest (0.22) at +1.15 eV.", "The rest of the states lies in shells that aren't named, such as most elements' outer s, or in no orbital, as between the atoms. At the Fermi level it is so large that the named shells are a poor description. Most metals' empty p shells aren't projected on, so their neighbours' counts and shares take in part of that weight.", "The remaining notes are on the crystal's structure and ground state.", "The crystal lies 10 meV per atom above another structure of this formula, one from Alexandria in space group I4/mmm too but with its atoms arranged differently."]}, "run_times": {"this_property": ["Our DFT code, r²SCAN single point with density of states (16 atoms, 243 k-points, 1,536-point k-mesh for the density of states, spin-polarised): 36 s on 16 vCPUs (AMD EPYC)."]}}